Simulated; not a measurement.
{"formula": "AsSeI", "space_group": "P2_1/c", "property": "the band gap as a Kohn–Sham gap plus an explicit derivative discontinuity", "method": {"name": "the GLLB-SC potential, starting from the crystal as relaxed in r²SCAN+rVV10", "program": "GPAW 26.7.0", "run_in": "GLLB-SC", "in_general": "Kuisma and colleagues' potential (2010) models exact exchange, and jumps when an electron is added. It runs self-consistently on the ground state's structure, in any antiferromagnetic order, without spin–orbit coupling. Against measured gaps (Tran and Blaha's list, 2017), at measured cells, ours err by 0.35 eV without bias for 29 common s–p semiconductors. They average 0.8 eV too high for 19 wide-gap insulators, and 0.9 too low for four copper(I) compounds. GPAW gives the levels and the discontinuity, and our own scripts find the band edges. Any check in JDFTx uses pseudopotentials from an atomic solver of our own, since it can't read GPAW's files."}, "structure": {"cell": {"a": 8.903, "b": 4.097, "c": 13.001, "beta": 130.51}, "sites": [["As", "4e", 0.2207, 0.1269, 0.3616], ["Se", "4e", 0.0882, 0.5458, 0.1853], ["I", "4e", 0.3587, -0.0036, 0.0808]], "relaxed_in": "r²SCAN+rVV10", "starting_structure": "a measured one from the Crystallography Open Database"}, "values": {"band_gap_in_GLLB-SC_in_eV": 2.27, "excess_of_the_least_direct_gap_over_the_band_gap_in_GLLB-SC_in_eV": 0.06}, "notes_on_the_results": {"notes": ["Band gap in GLLB-SC, by GPAW, on the structure that r²SCAN+rVV10 gave: 2.27 eV, indirect, from Γ to the zone-boundary point k = (0.5, 0, 0). The least direct gap is 2.33 eV, at the zone-boundary point k = (0.5, 0, 0). Here k is in the reciprocal axes of the conventional cell.", "The Kohn–Sham levels lie 1.60 eV apart, and the derivative discontinuity raises the empty ones by 0.67 eV.", "Band gap in r²SCAN+rVV10 itself, by our DFT code in the ground state: 1.58 eV, indirect, from Γ to the zone-boundary point k = (0.5, 0, 0)."]}, "run_times": {"this_calculation": ["GPAW, GLLB-SC ground state and band-edge search (12 atoms, 30 k-points): 1.9 min on 16 vCPUs (Intel Xeon)."]}}